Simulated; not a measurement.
{"formula": "Ba3Ca3Mo2N8", "space_group": "P2_12_12_1", "property": "band gap", "method": {"name": "HSE06, without phonons or spin–orbit coupling, but for the values that name the coupling", "program": "dft", "known_error": "In our tests on 150 semiconductors to which it gave 1 to 4 eV, HSE06 missed the measured gap by 0.3 eV on average, and was up to about 1 eV too narrow in ionic ones."}, "values": {"band_gap_eV": 3.3, "gap_type": "direct", "valence_top_at": "Γ", "conduction_bottom_at": "Γ", "least_direct_gap_eV": 3.3, "band_gap_with_spin_orbit_eV": 3.29}, "structure": {"cell": {"a": 9.628, "b": 10.256, "c": 11.806}, "sites": [["Ba", "4a", 0.0648, 0.0081, 0.3661], ["Ba", "4a", 0.0709, 0.5168, 0.6285], ["Ba", "4a", 0.1154, 0.7207, 0.8959], ["Ca", "4a", 0.1417, 0.2068, 0.116], ["Ca", "4a", 0.2227, 0.1322, 0.6505], ["Ca", "4a", 0.211, 0.6282, 0.3566], ["Mo", "4a", 0.0486, 0.3453, 0.3601], ["Mo", "4a", 0.0377, 0.8472, 0.6276], ["N", "4a", 0.0546, 0.9834, 0.0809], ["N", "4a", 0.0754, 0.468, 0.9425], ["N", "4a", 0.0792, 0.242, 0.7858], ["N", "4a", 0.0706, 0.739, 0.2226], ["N", "4a", 0.1301, 0.2474, 0.4764], ["N", "4a", 0.1332, 0.7487, 0.5204], ["N", "4a", 0.1837, 0.4058, 0.2605], ["N", "4a", 0.1724, 0.9195, 0.7239]], "relaxed_in": "r²SCAN", "starting_structure": "a calculated one from the Materials Project"}, "ground_state": {"method": "r²SCAN", "program": "dft", "energy_above_hull_meV_per_atom": 15, "band_gap_eV": 2.64, "magnetic_order": "none"}, "notes_on_the_results": {"notes": ["The gap with spin–orbit coupling is HSE06's, less the 0.01 eV that the coupling takes from the gap in r²SCAN on this structure."]}, "run_times": {"this_property": ["HSE06 single point with band energies (64 atoms, 4 k-points, bands at 4 k-points): 59 s on 32 vCPUs (Intel Xeon).", "r²SCAN+SOC single point with band energies (64 atoms, 8 k-points, with a search for the band edges over many further k-points): 12 min on 16 vCPUs (AMD EPYC).", "Together these used 3.7 vCPU-hours.", "Of these, the runs added for a study of the band edges with spin–orbit coupling (methods run: r²SCAN+SOC) used 3.2 vCPU-hours.", "A calculation may also rest on runs that weren't added for it."]}}